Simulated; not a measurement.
{"formula": "Ba2Mg6AgAl", "space_group": "R-3m", "property": "optical response and colour of a metal", "method": {"name": "r²SCAN", "program": "dft", "known_error": "In our tests on 21 metals, its reflectance near 633 nm missed the measured one by 4 percentage points in the median, but by 19 to 28 in copper, TiN and AuAl₂, and in an earlier test by 38 in VN."}, "notes": ["The spectrum is that of independent particles, without local fields or spin–orbit coupling. The free electrons' damping isn't calculated, but taken as 0.1 eV. The transitions between bands are smeared by 0.1 eV, and their lifetimes, which would smooth peaks and dips, are left out.", "A reflectance is a flat surface's at normal incidence, and the colour is that of its mirror reflection in daylight. They and ε are means over polarisations. The film is free-standing and has that mean ε, and the sunlight is AM1.5G. The sphere is far smaller than the wavelength, and a value for a range is a mean over photon energy. The dip is the lowest clear local minimum from 390 to 750 nm, and its place is only rough.", "The lowest plasmon is taken as the first energy at which ε₁ rises through zero with an ε₂ under 2, or under 5 if that zero is sharp. The strongest peak of energy loss can lie far higher. Over 8 eV ε₁ often grazes zero, so the plasmon can be many eV wide, and another zero could have counted. Its energy hasn't been tested against measurement."], "structure": {"cell": {"a": 7.271, "c": 19.471}, "sites": [["Ba", "6c", 0, 0, 0.21], ["Mg", "18h", 0.1402, 0.8598, 0.6145], ["Ag", "3a", 0, 0, 0], ["Al", "3b", 0, 0, 0.5]], "relaxed_in": "r²SCAN", "starting_structure": "a calculated one from the Alexandria database"}, "values": {"unscreened_plasma_energy_of_free_electrons_eV": 2.77, "least_unscreened_plasma_energy_over_polarisations_eV": 2.1, "polarisation_of_plasmon_and_onset": "across c", "lowest_plasmon_eV": 9.25, "interband_onset_eV": null, "reflectance_percent": {"450 nm": 66, "550 nm": 65, "633 nm": 65, "650 nm": 64}, "permittivity_at_633_nm": {"ε1": -9.7, "ε2": 23}, "dip_in_reflectance": {"wavelength_nm": 720, "reflectance_percent": 61}, "interband_ε2": {"0.5 eV": 45, "0.75 eV": 50, "1 eV": 39, "1.25 eV": 36, "1.5 eV": 27, "2 eV": 21, "3 eV": 7.4, "5 eV": 2.0}, "plasmonic_quality_−ε1/ε2_at_633_nm": 0.42, "colour_CIELAB": {"L*": 85, "a*": 1, "b*": 0, "C*": 1}, "sunlight_absorbed_by_an_opaque_piece_percent": 36, "daylight_through_a_10_nm_film_percent": 24, "width_of_hyperbolic_range_eV": 0.0, "absorption_of_a_small_sphere_in_water_um2_per_um3": {"400 to 700 nm": 18, "700 to 1350 nm": 4.9}, "mean_interband_ε2_from_800_to_2500_nm": 40}, "ground_state": {"method": "r²SCAN", "program": "dft", "energy_above_hull_meV_per_atom": 70, "magnetic_order": "none"}, "notes_on_the_results": {"notes": ["The free electrons' plasma energy is 2.77 eV (3.1 across c and 2.1 along c). The plasmon is given for light polarised across c, where the crystal conducts best. That polarisation's ε₁ first rises through zero at 0.48 eV, but with an ε₂ of 53 that is too damped to count as a plasmon. The lowest zero that is sharp, or has little loss, is the plasmon at 9.25 eV.", "For light polarised across c, the ε₂ of the transitions between bands is already over 1 at 0.3 eV, the lowest energy that is looked at, so no onset is given. A clear window, in which it stays under 1 just above the plasmon, is looked for only where the plasmon lies under 5 eV.", "At 633 nm, depending on the polarisation, it reflects 63% across c and 70% along c, a contrast of 7 points.", "The absorption of a small sphere of it in water has no strong, clear peak between 0.5 and 5 eV, but rises to 267 μm² per μm³ by 5 eV. The sphere's plasmon needs ε₁ near −3.5 and a small ε₂.", "From 0.79 eV to 1.20 eV, ε₁ is negative for one polarisation and positive for another. But to count as hyperbolic it has to be larger in size than ε₂ in both, and no such range is 0.05 eV wide. Within that stretch it comes nearest at 1.00 eV, where ε is −7.7 + 37i across c and 9.5 + 46i along c."]}, "run_times": {"this_property": ["r²SCAN single point with independent-particle optics (10 atoms, 6×6×6 k-mesh, 143 bands, k·p interpolation between the k-points): 1.7 min on 4 vCPUs (Intel Xeon)."]}}